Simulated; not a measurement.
{"formula": "Cs4RhO4", "space_group": "I4/m", "property": "band gap", "method": {"name": "HSE06, without phonons or spin–orbit coupling", "program": "dft", "known_error": "In our one test on a magnet of a 4d or 5d metal HSE06's gap was about 2 eV wider than the measured one, and in 44 magnetic insulators of 3d metals it missed by 0.7 eV on average."}, "notes": ["Whether the gap is direct is judged in the zone of the magnetic cell, which is twice as large as the crystal's primitive cell and folds its bands.", "Excitations within a partly filled d shell can absorb light far below this gap.", "The remaining notes are on the crystal's structure and ground state.", "r²SCAN+rVV10 can choose the wrong magnetic order, or give one to a crystal that really has none."], "caution": "The crystal's structure or ground state is in some doubt; see the notes after the results.", "structure": {"cell": {"a": 8.584, "c": 5.804}, "sites": [["Cs", "8h", 0.2038, 0.3988, 0], ["Rh", "2a", 0, 0, 0], ["O", "8h", 0.0679, 0.7874, 0]], "relaxed_in": "r²SCAN+rVV10", "starting_structure": "a calculated one from the Alexandria database"}, "values": {"band_gap_eV": 2.52, "gap_type": "indirect", "least_direct_gap_eV": 2.6}, "ground_state": {"method": "r²SCAN+rVV10", "program": "dft", "energy_above_hull_meV_per_atom": 8, "band_gap_eV": 1.14, "magnetic_order": "antiferromagnetic"}, "notes_on_the_results": {"notes": ["The remaining notes are on the crystal's structure and ground state.", "The crystal lies 8 meV per atom above another structure of this formula, one built by analogy with a form of Cs₄IrO₄, in space group C2/m.", "The ground state leaves out spin–orbit coupling, which is strong on Rh, and can change or remove the moments, and with them the order and any gap."]}, "run_times": {"this_property": ["HSE06 single point with band energies (18 atoms, 18 k-points, bands at 9 k-points, spin-polarised): 73 s on 16 vCPUs (Intel Xeon)."]}}